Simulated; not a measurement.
{"formula": "ZnAl2O4", "space_group": "Fd-3m", "property": "the optical frequencies, with the atoms that move in each", "method": {"name": "lattice dynamics at Γ, starting from the crystal as relaxed in vdW-DF-cx", "program": "VASP 6.6.1", "run_in": "vdW-DF-cx", "as_run": ["VASP calculated the vibrations at Γ from displacements in vdW-DF-cx, for the relaxed crystal."], "in_general": "The harmonic frequencies at the zone centre of the primitive cell are calculated in the ground state's own method and magnetic order, for a metal or an insulator. They leave out the longitudinal shift, anharmonicity and the rest of the zone, so they can't show that a crystal is stable. Against 15 or more crystals' measurements, r²SCAN's and HSE06's highest frequency was typically 2 or 3% off, more if soft. Our DFT code gives the force constants, or VASP the forces on displaced atoms, from which our own scripts take them. The scripts impose the crystal's symmetry and the acoustic sum rule, and find the modes."}, "notes": ["VASP calculated the vibrations at Γ from displacements in vdW-DF-cx, for the relaxed crystal."], "structure": {"origin_choice": 2, "cell": {"a": 8.111}, "sites": [["Zn", "8a", 0.125, 0.125, 0.125], ["Al", "16d", 0.5, 0.5, 0.5], ["O", "32e", 0.2639, 0.2639, 0.2639]], "relaxed_in": "vdW-DF-cx", "starting_structure": "a measured one from the Crystallography Open Database"}, "values": {"lowest_optical_vibration_at_Γ_in_cm⁻¹": 188, "highest_vibration_at_Γ_without_the_longitudinal_shift_in_cm⁻¹": 754}, "notes_on_the_results": {"notes": ["Optical vibrations at Γ in cm⁻¹, each with the element that has the largest share of its kinetic energy: 188 (×3, 94% Zn), 212 (×3, 55% Zn), 245 (×3, 78% Al), 359 (×3, 100% O), 387 (×2, 99% Al), 414 (×2, 100% O), 468 (×3, 78% O), 478 (×3, 61% Al), 495 (×3, 95% O), 534 (×3, 52% O), 587 (×2, 99% O), 638 (×3, 99% O), 646 (×3, 55% O), 656 (98% Al), 746 (98% O), 754 (100% O). In a polar crystal these are the transverse frequencies.", "Each element's frequency in cm⁻¹, if one of its atoms moved in every primitive cell, all in step, with the other atoms held, as a root mean square over sites and directions: Zn 220, Al 447 and O 517. The root mean square of all the frequencies at Γ, with the three acoustic ones as zero, is 465 cm⁻¹."]}, "run_times": {"this_calculation": ["VASP, vdW-DF-cx forces in one displaced cell for Γ phonons, 4 runs (14 atoms, 4×4×4 k-mesh): 54 to 87 s each on 16 vCPUs, summing to 4.8 min."]}}